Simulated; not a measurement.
{"material": "amorphous SiO₂/largely crystalline HfO₂ with an oxide layer of 50% Dy and 50% Pa", "family": "dipole layers between amorphous silica and largely crystalline hafnia", "design": {"dopant": "Dy", "codopant": "Pa", "share": 50}, "added_cations_1e14_per_cm2": {"Dy": 3.63, "Pa": 3.63}, "method": "Learned potentials made this structure. NEP89 quenched the two films, and PET-MAD relaxed them, and then, with every mass set to 25 u, melted the middle of the stack at 5000 K, held it at 3200 K for 4.5 ps, cooled it to 1400 K in 9 ps and then to 100 K, and relaxed it. r²SCAN in our DFT code at 500 eV (PAW, Γ point, dipole correction) then relaxed it for up to 12 steps, towards 0.12 eV/Å. Atoms tagged 0 stayed where the potentials put them, and those tagged 2 moved as one body. The undoped stacks' and crystalline oxides' values were calculated beforehand in our DFT code, with the same PAW files. A threshold shift is the vacuum step of a blank, which is the same stack with a layer of HfO₂, less this stack's. The learned potential is poor for open 4f shells, so it melted Y in place of Dy, and only the DFT relaxation tells the two apart. There Dy is trivalent, with its 4f electrons held in the core, so their levels are left out of the gap.", "check_against_measurements": "This method missed its check: for six elements, differences between mean shifts were 0.32 V off, where 0.25 was allowed and predicting no change gives 0.44. That supports a large change's direction, and not its size. The other quantities are unchecked. Measured with Dy alone, in other stacks: about −0.25 V from a 1 nm cap, of which an unknown share reached the interface (Van Elshocht et al., Journal of Vacuum Science and Technology B 27, 209, 2009). No measured shift was compared for Pa.", "limits": "There is no silicon channel, gate metal or fixed charge, and the layer was put at the interface by hand. The potentials have no explicit long-range electrostatics. PET-MAD's energies favour large dipoles more than r²SCAN's do, so it probably exaggerates differences between layers. The slab's free faces can set its gap. The melt's height is fixed by an assumed volume for each oxide, which the added thickness mostly repeats.", "note": "This is one small glass. Its step scatters from glass to glass by 0.6 to 1.2 V, depending on the layer, so only the mean of many is a prediction. A state's shares are as our DFT code divides it among the atoms, and another division would give other shares.", "caution": "Some of these results are doubtful; see the notes after them.", "zero_of_the_shifts": "The blank only adds HfO₂ to HfO₂, which should shift nothing, yet its vacuum step lies 0.26 ± 0.05 V from that of the stack with no layer, for an unknown cause. So the zero of these shifts is unsure by about that much, and those from the blank were mostly more negative than the measured ones. This layer's mean shift is negative from the blank and positive from the stack with no layer, so the calculation doesn't show which way it moves a threshold.", "threshold_shift_of_all_cells_V": {"mean": -0.192, "standard_error": 0.068, "cells": 128, "mean_from_the_stack_with_no_layer": 0.073}, "r2SCAN": {"vacuum_step_hafnia_less_silica_eV": -0.733, "slab_gap_eV": 3.167, "highest_filled_state_shares": {"Si": 0.0, "O": 0.92, "Hf": 0.03, "Dy": 0.0, "Pa": 0.05}, "lowest_empty_state_shares": {"Si": 0.0, "O": 0.09, "Hf": 0.0, "Dy": 0.0, "Pa": 0.91}, "threshold_shift_V": -1.062, "largest_force_left_eV_per_angstrom": 0.098, "dopants": {"Dy": {"effective_coordination_number": 5.2, "oxygen_bond_angstrom": 2.273, "share_of_its_oxygens_on_Si": 0.33, "share_of_its_oxygens_on_Hf": 0.61}, "Pa": {"effective_coordination_number": 5.22, "oxygen_bond_angstrom": 2.171, "share_of_its_oxygens_on_Si": 0.14, "share_of_its_oxygens_on_Hf": 0.71}}, "Si_O_Si_bridges": 42, "oxygens_on_one_Si": 11, "O_O_bonds": 0}, "structure_from_the_learned_potentials": {"cell_angstrom": [10.5, 10.5, 29.0], "elements": "Si O O Si O O Si O O O O O O O O O O O Si Si O Si O O O O Si Si O O Si O O Si Si O Si O Si Si O O O O Si Si O O O O O O O Si Si O O O Si Si Si O O Si O O O Si O O O Si O O O O Hf O O O O Hf O O O O Hf O O O O O O Hf O Hf O O Hf O O O O Hf Hf Hf Hf Hf O Hf Hf Hf Hf O Hf Hf Hf O Hf O O O O Hf O Hf O O O O O O O O O O Hf O O Hf O Hf O O O O Dy O O Dy Pa O O O Dy Pa O O O O O Dy O Pa O O Pa O", "tags": "001001101000110110010000100110111011001001111000011011011100100101110101111211211112112222121222212212221121211121221122111221112212122211222112111111111111111111111111", "positions_angstrom": [[9.808, 4.388, 5.867], [6.827, 3.411, 7.661], [0.634, 7.518, 11.012], [0.954, 9.727, 6.315], [6.502, 7.398, 5.319], [4.331, 1.098, 11.313], [2.994, 4.512, 9.05], [2.878, 5.903, 8.223], [8.652, 7.616, 9.615], [0.759, 0.532, 5.329], [5.803, 4.938, 5.871], [9.678, 7.114, 7.323], [6.597, 8.391, 12.59], [2.46, 9.806, 11.209], [9.866, 4.404, 7.482], [3.902, 7.955, 9.769], [9.619, 1.156, 11.756], [4.779, 7.23, 7.156], [6.358, 0.833, 6.303], [8.597, 0.191, 10.967], [8.28, 4.0, 5.473], [10.03, 7.358, 5.759], [0.396, 3.266, 5.374], [7.738, 0.859, 7.201], [6.17, 2.519, 10.095], [0.888, 8.255, 5.633], [6.811, 3.658, 6.065], [8.198, 8.116, 12.553], [0.834, 0.86, 14.621], [4.859, 0.7, 7.019], [10.477, 4.175, 9.002], [3.916, 2.757, 17.629], [6.056, 1.807, 13.028], [3.263, 0.778, 7.453], [5.845, 3.645, 8.997], [4.917, 3.897, 12.224], [3.914, 7.117, 8.499], [10.159, 9.804, 7.337], [5.883, 1.588, 11.435], [6.037, 6.415, 6.514], [4.265, 3.652, 8.48], [0.384, 3.018, 12.89], [7.019, 0.436, 11.136], [1.566, 3.849, 8.828], [4.806, 5.108, 11.242], [0.844, 1.93, 6.18], [7.196, 6.24, 7.673], [6.655, 10.052, 5.322], [10.175, 5.834, 5.193], [1.723, 1.79, 11.043], [10.098, 5.511, 9.809], [2.39, 1.992, 6.742], [8.69, 8.263, 14.081], [2.907, 0.746, 10.644], [7.415, 8.677, 5.716], [8.917, 9.277, 11.684], [10.07, 3.054, 10.13], [3.133, 0.842, 9.043], [9.21, 0.554, 7.848], [8.287, 7.394, 8.091], [0.223, 2.29, 11.438], [6.299, 2.237, 5.458], [8.869, 8.301, 5.072], [0.652, 2.499, 14.439], [10.222, 1.77, 7.379], [5.822, 5.052, 9.904], [8.089, 0.312, 18.265], [5.507, 7.392, 13.351], [7.6, 8.695, 7.358], [9.019, 0.293, 9.41], [2.43, 9.941, 6.983], [9.73, 6.85, 10.617], [6.172, 2.664, 19.404], [2.816, 0.197, 20.278], [6.346, 5.519, 20.302], [6.277, 9.005, 23.917], [8.706, 1.438, 16.32], [9.912, 2.841, 15.462], [2.778, 9.008, 23.919], [9.677, 5.403, 20.265], [9.726, 7.939, 20.037], [10.14, 9.625, 14.727], [9.754, 2.758, 20.053], [4.523, 6.602, 21.915], [2.682, 5.812, 16.569], [2.234, 6.388, 13.476], [4.521, 2.605, 23.491], [9.775, 6.566, 23.876], [1.025, 9.327, 22.106], [2.775, 3.753, 23.928], [8.77, 6.713, 11.943], [6.272, 1.312, 23.862], [8.191, 8.175, 18.051], [2.775, 10.442, 22.386], [1.017, 1.357, 21.906], [6.277, 10.443, 22.389], [4.521, 1.352, 21.905], [8.455, 0.405, 14.599], [9.776, 10.446, 22.392], [9.777, 9.01, 23.924], [4.485, 8.083, 18.192], [4.526, 9.325, 22.1], [8.025, 1.356, 21.91], [4.527, 7.859, 23.496], [1.061, 1.681, 19.783], [8.021, 1.643, 19.777], [1.022, 2.604, 23.496], [2.664, 4.361, 18.371], [6.27, 3.753, 23.919], [1.006, 6.868, 19.84], [8.006, 6.728, 19.718], [9.789, 4.229, 18.593], [8.028, 7.859, 23.496], [8.368, 2.847, 17.936], [6.273, 5.193, 22.395], [2.774, 5.194, 22.401], [4.624, 6.675, 19.772], [2.8, 2.794, 19.943], [1.026, 7.861, 23.501], [9.773, 1.314, 23.866], [4.256, 1.101, 15.0], [2.813, 7.901, 20.077], [4.211, 8.323, 13.702], [9.775, 5.196, 22.402], [8.028, 6.605, 21.914], [2.781, 9.303, 18.614], [9.797, 0.221, 20.192], [6.254, 0.261, 20.212], [8.026, 4.079, 22.109], [8.029, 9.328, 22.103], [1.027, 8.249, 18.308], [2.775, 6.566, 23.872], [8.189, 5.528, 17.976], [2.771, 1.311, 23.857], [1.024, 4.08, 22.114], [6.278, 6.563, 23.866], [9.874, 9.44, 18.579], [2.137, 2.994, 14.929], [4.52, 4.076, 22.104], [8.023, 2.607, 23.496], [9.772, 3.756, 23.928], [4.401, 1.571, 19.761], [0.989, 3.026, 18.149], [1.021, 6.607, 21.918], [6.308, 6.69, 14.542], [4.626, 5.186, 18.343], [6.164, 0.184, 14.567], [10.429, 7.722, 15.777], [6.342, 7.98, 19.876], [7.928, 7.268, 15.951], [2.047, 7.384, 15.537], [4.35, 0.244, 18.199], [1.322, 8.816, 13.8], [4.904, 6.502, 12.071], [4.317, 3.079, 14.104], [6.235, 9.439, 18.238], [6.544, 9.057, 16.188], [2.63, 9.292, 16.456], [2.758, 5.423, 20.165], [1.244, 0.323, 18.314], [5.524, 4.14, 15.608], [2.595, 1.098, 16.277], [3.29, 5.03, 10.566], [5.99, 3.621, 17.418], [9.854, 10.196, 16.624], [6.699, 1.682, 16.268], [2.458, 7.917, 12.138], [0.871, 5.52, 18.344]]}, "structure_after_r2SCAN": {"cell_angstrom": [10.5, 10.5, 29.0], "elements": "Si O O Si O O Si O O O O O O O O O O O Si Si O Si O O O O Si Si O O Si O O Si Si O Si O Si Si O O O O Si Si O O O O O O O Si Si O O O Si Si Si O O Si O O O Si O O O Si O O O O Hf O O O O Hf O O O O Hf O O O O O O Hf O Hf O O Hf O O O O Hf Hf Hf Hf Hf O Hf Hf Hf Hf O Hf Hf Hf O Hf O O O O Hf O Hf O O O O O O O O O O Hf O O Hf O Hf O O O O Dy O O Dy Pa O O O Dy Pa O O O O O Dy O Pa O O Pa O", "tags": "001001101000110110010000100110111011001001111000011011011100100101110101111211211112112222121222212212221121211121221122111221112212122211222112111111111111111111111111", "positions_angstrom": [[9.808, 4.388, 5.867], [6.827, 3.411, 7.661], [0.681, 7.528, 10.931], [0.954, 9.727, 6.315], [6.502, 7.398, 5.319], [4.387, 1.133, 11.3], [2.991, 4.505, 9.037], [2.878, 5.903, 8.223], [8.676, 7.617, 9.599], [0.759, 0.532, 5.329], [5.803, 4.938, 5.871], [9.678, 7.114, 7.323], [6.619, 8.408, 12.453], [2.535, 9.812, 11.188], [9.866, 4.404, 7.482], [3.917, 7.955, 9.77], [9.682, 1.145, 11.72], [4.779, 7.23, 7.156], [6.358, 0.833, 6.303], [8.628, 0.202, 10.951], [8.28, 4.0, 5.473], [10.03, 7.358, 5.759], [0.396, 3.266, 5.374], [7.738, 0.859, 7.201], [6.228, 2.517, 10.041], [0.888, 8.255, 5.633], [6.811, 3.658, 6.065], [8.212, 8.092, 12.432], [0.943, 0.851, 14.338], [4.859, 0.7, 7.019], [10.49, 4.162, 8.979], [4.185, 2.717, 17.209], [6.212, 1.9, 12.95], [3.263, 0.778, 7.453], [5.85, 3.648, 8.974], [4.895, 3.849, 12.125], [3.914, 7.117, 8.499], [10.159, 9.804, 7.337], [5.941, 1.626, 11.391], [6.037, 6.415, 6.514], [4.265, 3.652, 8.48], [0.436, 3.09, 12.779], [7.047, 0.427, 11.121], [1.576, 3.833, 8.794], [4.812, 5.088, 11.188], [0.844, 1.93, 6.18], [7.196, 6.24, 7.673], [6.655, 10.052, 5.322], [10.175, 5.834, 5.193], [1.758, 1.791, 10.982], [10.137, 5.497, 9.782], [2.39, 1.992, 6.742], [8.749, 8.247, 13.926], [2.962, 0.758, 10.639], [7.415, 8.677, 5.716], [8.965, 9.265, 11.609], [10.074, 3.029, 10.075], [3.182, 0.835, 9.038], [9.21, 0.554, 7.848], [8.287, 7.394, 8.091], [0.261, 2.294, 11.374], [6.299, 2.237, 5.458], [8.869, 8.301, 5.072], [0.782, 2.497, 14.28], [10.222, 1.77, 7.379], [5.828, 5.056, 9.858], [8.327, 0.223, 17.91], [5.58, 7.363, 13.243], [7.6, 8.695, 7.358], [9.024, 0.299, 9.397], [2.43, 9.941, 6.983], [9.779, 6.844, 10.566], [6.368, 2.544, 19.108], [3.032, 0.083, 19.902], [6.591, 5.389, 19.89], [6.5, 8.88, 23.515], [8.813, 1.329, 16.024], [10.062, 2.824, 15.332], [3.001, 8.882, 23.517], [9.906, 5.28, 19.834], [9.966, 7.829, 19.653], [10.264, 9.582, 14.41], [9.978, 2.654, 19.645], [4.746, 6.477, 21.512], [2.95, 5.63, 16.218], [2.29, 6.38, 13.34], [4.744, 2.479, 23.089], [9.998, 6.441, 23.474], [1.248, 9.201, 21.704], [2.998, 3.628, 23.526], [8.791, 6.678, 11.866], [6.496, 1.186, 23.46], [8.384, 8.098, 17.732], [2.998, 10.316, 21.983], [1.24, 1.231, 21.504], [6.5, 10.317, 21.987], [4.744, 1.226, 21.503], [8.59, 0.38, 14.285], [9.999, 10.321, 21.99], [10.0, 8.884, 23.521], [4.681, 7.998, 17.85], [4.749, 9.199, 21.698], [8.248, 1.23, 21.507], [4.75, 7.733, 23.093], [1.277, 1.585, 19.409], [8.241, 1.546, 19.422], [1.246, 2.479, 23.094], [2.891, 4.285, 17.889], [6.493, 3.628, 23.516], [1.224, 6.724, 19.434], [8.226, 6.622, 19.343], [10.019, 4.102, 18.158], [8.251, 7.733, 23.094], [8.503, 2.771, 17.618], [6.496, 5.068, 21.992], [2.997, 5.068, 21.999], [4.83, 6.582, 19.39], [3.022, 2.67, 19.547], [1.249, 7.735, 23.098], [9.996, 1.188, 23.464], [4.368, 0.993, 14.693], [3.008, 7.787, 19.725], [4.28, 8.251, 13.626], [9.998, 5.071, 22.0], [8.251, 6.479, 21.511], [2.998, 9.2, 18.281], [10.008, 0.11, 19.82], [6.486, 0.124, 19.813], [8.249, 3.953, 21.706], [8.252, 9.202, 21.701], [1.264, 8.112, 17.901], [2.998, 6.44, 23.47], [8.376, 5.439, 17.545], [2.994, 1.186, 23.454], [1.247, 3.954, 21.712], [6.501, 6.437, 23.464], [10.097, 9.328, 18.215], [2.278, 2.94, 14.765], [4.744, 3.95, 21.701], [8.246, 2.482, 23.093], [9.996, 3.63, 23.526], [4.595, 1.476, 19.393], [1.226, 2.918, 17.769], [1.244, 6.482, 21.516], [6.469, 6.62, 14.323], [4.851, 5.113, 17.989], [6.282, 0.108, 14.306], [10.512, 7.619, 15.512], [6.547, 7.855, 19.498], [8.139, 7.112, 15.715], [2.106, 7.283, 15.394], [4.54, 0.147, 17.835], [1.478, 8.772, 13.636], [4.954, 6.489, 11.971], [4.514, 3.065, 14.072], [6.437, 9.359, 17.91], [6.726, 8.98, 15.902], [2.798, 9.19, 16.14], [2.938, 5.305, 19.727], [1.433, 0.197, 17.968], [5.947, 4.12, 15.361], [2.733, 0.973, 15.983], [3.286, 5.055, 10.539], [6.284, 3.603, 17.192], [10.041, 10.134, 16.281], [6.82, 1.542, 16.014], [2.56, 7.877, 11.998], [1.048, 5.437, 17.87]]}, "notes_on_the_results": {"known_limit": "Where our DFT code holds a lanthanide's 4f shell in the core, it uses pslibrary's PAW files with an added f projector. That projector was set by agreement with VASP, so a repeat in VASP isn't wholly independent. "}, "run_times": ["melt and quench of 2 cells with the learned potential PET-MAD, 64 runs (168 atoms): 2,068 to 5,717 s each on 4 vCPUs (AMD EPYC, Intel Xeon).", "r²SCAN relaxation in our DFT code, 128 runs (168 atoms): 324 to 1,745 s each on 16 vCPUs (AMD EPYC, Intel Xeon).", "HSE06 single point in our DFT code, 4 runs (168 atoms): 558 to 1,203 s each on 16 vCPUs (AMD EPYC, Intel Xeon)."]}